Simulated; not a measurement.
{"formula": "Sc2W3O12", "space_group": "Pbcn", "property": "surface energy and band edges", "of": {"face": "(1 0 0)", "termination": "O, with O at 0.94 Å and WO at 1.30 Å beneath it as cut"}, "method": {"name": "r²SCAN on a slab, with HSE06 for the band edges that are marked so", "program": "dft", "known_error": "In our tests on ten faces, ionisation energies were on average 0.4 eV off in HSE06 and 0.8 in r²SCAN, and up to 1.1 and 1.7 too low (MgO), and seven faces' affinities 0.3 and 0.4 eV off on average, and up to 0.9 and 1.2; the surface energy is untested."}, "notes": ["The band edges are the crystal's own, and leave out the face's states in the gap.", "The cut breaks 4.3 Sc–O (2.07 Å) bonds per nm², for the two new faces together.", "The slab is bare and stoichiometric. A learned potential (PET-OMat) chose its cut and starting positions, from which r²SCAN relaxed it, with its middle held. A reconstruction may have been missed.", "The values leave out spin–orbit coupling.", "The remaining notes are on the crystal's structure and ground state.", "In a wide-gap oxide of Ti, V, Nb, Ta, Mo or W, the gap in r²SCAN is typically 0 to 15% below the measured edge of absorption, by our tests."], "caution": "Some of these results are doubtful; see the notes after them.", "structure": {"cell": {"a": 13.365, "b": 9.621, "c": 9.718}, "sites": [["Sc", "8d", 0.119, 0.2493, 0.0342], ["W", "4c", 0, 0.9755, 0.25], ["W", "8d", 0.1444, 0.3959, 0.3809], ["O", "8d", 0.0275, 0.3216, 0.4247], ["O", "8d", 0.0604, 0.1301, 0.8742], ["O", "8d", 0.0904, 0.0828, 0.1689], ["O", "8d", 0.1397, 0.4219, 0.9081], ["O", "8d", 0.1692, 0.3634, 0.2044], ["O", "8d", 0.2392, 0.3212, 0.4853]], "relaxed_in": "r²SCAN", "starting_structure": "a measured one from the Crystallography Open Database", "slab": {"atoms": 136, "thickness_A": 26.7, "surface_cell": {"a": 9.62, "b": 9.72, "gamma": 90.0}}}, "values": {"surface_energy_J_per_m2": 0.42, "ionisation_energy_eV": 8.67, "electron_affinity_eV": 4.06, "ionisation_energy_hse06_eV": 9.45, "electron_affinity_hse06_eV": 3.68, "gap_at_face_eV": 4.26, "filled_surface_states_above_valence_top_eV": 0.35, "tensile_surface_stress_averaged_over_directions_N_per_m": 0.6, "outer_atoms_move_out_from_slab_middle_A": {"O": -0.14}}, "ground_state": {"method": "r²SCAN", "program": "dft", "energy_above_hull_meV_per_atom": 0, "magnetic_order": "none"}, "notes_on_the_results": {"notes": ["The surface stress isn't converged with thickness: a thinner slab gives 0.3 N/m."]}, "run_times": {"this_property": ["The learned potential PET-OMat, first guess at the structure, which DFT may not use (68 atoms): 20 s on 4 vCPUs (AMD EPYC).", "The learned potential PET-OMat, screening and relaxations of candidate slabs, 6 runs: from 10 s (at most 128 atoms) to 17 min (at most 200 atoms, 8 faces) on 16 vCPUs (Intel Xeon), summing to 35 min.", "r²SCAN relaxation in a fixed cell, 5 runs (4 k-points, cell with vacuum): from 54 s (68 atoms, 8 steps) to 7.8 min (204 atoms, 8 steps) on 16 vCPUs (AMD EPYC), summing to 18 min.", "r²SCAN single point, 10 runs: from 19 s (68 atoms, 18 k-points) to 3.1 min (204 atoms, 6 k-points, cell with vacuum) on 16 vCPUs (AMD EPYC), summing to 12 min.", "r²SCAN single point with band energies, 3 runs: from 13 s (68 atoms, 8 k-points, bands at 1 k-point) to 6.2 min (204 atoms, 6 k-points, bands at 14 k-points, cell with vacuum) on 16 vCPUs (AMD EPYC), summing to 11 min.", "r²SCAN single point with band energies (68 atoms, 4 k-points, bands at 1 k-point): 38 s on 4 vCPUs (AMD EPYC).", "HSE06 single point with band energies (68 atoms, 4 k-points, bands at 3 k-points): 47 s on 32 vCPUs (AMD EPYC).", "HSE06 single point (68 atoms, 4 k-points, cell with vacuum): 68 min on 16 vCPUs (AMD EPYC).", "HSE06 single point (136 atoms, 2 k-points, cell with vacuum): 2.5 h on 32 vCPUs (Intel Xeon).", "Together these used 119 vCPU-hours.", "These runs were for 3 cuts of its faces together."]}}